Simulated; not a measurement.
{"formula": "Li2Mg2RuPdSn2", "space_group": "P-4m2", "property": "plasma frequency and Fermi velocity", "method": {"name": "r²SCAN", "program": "The DFT code and BoltzTraP2 26.3.1", "known_error": "In our tests on 28 metals, its plasma frequencies missed the measured ones by 13% in the median and were mostly too high, most of all in the magnets Fe and FeSn, at 1.7 and 2.6 times the measured."}, "notes": ["BoltzTraP2 interpolated the bands from 366 irreducible k-points. The sums over the Fermi surface are at 300 K, without spin–orbit coupling. The plasma frequency is Drude's, unscreened. All electrons are taken to have one mean free path λ, which isn't calculated. Correlations that make electrons heavier are left out."], "values": {"plasma_frequency_eV": 5.01, "rms_fermi_velocity_1e5_m_per_s": 6.08, "resistivity_times_mean_free_path_1e-16_ohm_m2": 12.5, "lowest_plasma_frequency_eV": 4.37, "highest_plasma_frequency_eV": 5.3, "resistivity_times_mean_free_path_along_best_axis_1e-16_ohm_m2": 11.5, "resistivity_times_mean_free_path_along_worst_axis_1e-16_ohm_m2": 15.4}, "structure": {"cell": {"a": 4.535, "c": 6.435}, "sites": [["Li", "1a", 0, 0, 0], ["Li", "1c", 0.5, 0.5, 0.5], ["Mg", "2g", 0, 0.5, 0.2501], ["Ru", "1b", 0.5, 0.5, 0], ["Pd", "1d", 0, 0, 0.5], ["Sn", "2g", 0, 0.5, 0.7615]], "relaxed_in": "r²SCAN", "starting_structure": "a calculated one from the Open Quantum Materials Database"}, "ground_state": {"method": "r²SCAN", "program": "dft", "energy_above_hull_meV_per_atom": 12, "magnetic_order": "none"}, "notes_on_the_results": {"notes": ["The plasma frequency is 5.30 eV in the ab plane and 4.37 along c, with a root mean square of 5.01. On their own k-mesh, these sums have 0.43 states per eV and atom at the Fermi level.", "The resistivity times λ is 11.5 × 10⁻¹⁶ Ω m² in the ab plane and 15.4 along c, with a harmonic mean of 12.5."]}, "run_times": {"this_property": ["r²SCAN single point with band energies, 2 runs (8 atoms, 360 k-points): 23 s (bands at 63 k-points) and 27 s (bands at 160 k-points) on 4 vCPUs (Intel Xeon).", "r²SCAN single point with band energies, 3 runs (8 atoms, 360 k-points): from 13 s (bands at 320 k-points) to 30 s (bands at 366 k-points) on 16 vCPUs (Intel Xeon), summing to 65 s.", "BoltzTraP2, band interpolation and Boltzmann transport, 3 runs (8 atoms, 5 bands): from 7 s (63 irreducible k-points) to 8 s (160 irreducible k-points) on 4 vCPUs (Intel Xeon), summing to 22 s.", "Together these used 22 vCPU-minutes."]}}